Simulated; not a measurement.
{"title": "GaH(g) → GaH*, on H-covered GaN(0001)", "sort": "adsorption of a growth species", "process": "epitaxy on GaN from the vapour, or its doping, pretreatment or contamination", "equation": "GaH(g) → GaH*", "surface": "H-covered GaN(0001): the face that ends in Ga. Three top atoms in four bear H. In the equation, * marks a group on the surface.", "molecules": ["gallium monohydride"], "series": [{"series": "adsorption of a growth species, as the reaction changes (crystal: GaN; face: (0001); cover: H; with one top atom in four uncovered)", "what_changes": "the reaction", "here": "GaH(g) → GaH*"}, {"series": "adsorption of a growth species, as the crystal changes (reaction: GaH(g) → GaH*; face: (0001); cover: H; with one top atom in four uncovered)", "what_changes": "the crystal", "here": "GaN"}, {"series": "adsorption of a growth species, as the face changes (reaction: GaH(g) → GaH*; crystal: GaN; cover: H)", "what_changes": "the face", "here": "(0001), with one top atom in four uncovered"}], "method": {"slab": "The slab has 8 atomic layers, and was built at the bulk's r²SCAN+rVV10 lattice constants. Its lowest two layers are held, as is the underside's ending of H on three dangling bonds in four and BF₃ on the fourth. The top's reconstruction and cover were chosen, and weren't tested against others. For this record DFT relaxed all but the 45 held atoms of the slab's 126 (Ga₄₈B₃N₄₈H₁₈F₉), in a periodic cell of 11.01 by 11.01 Å at 120° (1.05 nm²) that is 27.5 Å high.", "dft": "Plane-wave PAW DFT in our DFT code, with a cutoff of 570 eV (around which the plane waves fade out), a 2×2 mesh of k-points shifted from Γ by 0.5 and 0.5 of a step, Gaussian smearing of 0.02 eV and a dipole correction. Each gas is one molecule in a box, at the same cutoff. Structures were converged on r²SCAN+rVV10's own forces, to 0.03 eV/Å unless a doubt says otherwise, by our optimiser, in which a learned potential only chooses the next point. Each energy is then a single point with a search for lower electronic states, magnetic ones included. The values in HSE06-D3(BJ), rev-vdW-DF2, RPBE and ωB97M-V are such single points on r²SCAN+rVV10's structures, and not those methods' own minima or saddles. RPBE has no dispersion term, so can put a state that dispersion binds, as it does a large adsorbed molecule, far too high.", "search": "Where a state's sites or forms were searched, that was done with the potential PET-MAD (PET-MAD-S 1.6, learned from r²SCAN without spin), with D3(BJ) added. DFT relaxed the lowest few, and its lowest is given, passing over any that were seen to have split or swapped atoms. A lower form may exist."}, "known_errors": ["This sort of step hasn't been checked against measurements. Where 17 of our saddles' energies from the gas were set against experiments, mostly for small molecules on silicon and metals, r²SCAN+rVV10 was off by 0.38 eV on average (70% of their mean size), and too low in 16. On the same structures the error was 0.30 eV (55%) in rev-vdW-DF2, 0.28 eV (51%) in RPBE.", "On our structures, mostly of non-metals, VASP's single points repeated 133 of r²SCAN+rVV10's barriers to 0.008 eV on average (1% of their mean size), and 159 reaction energies to 0.012 eV (1%). A finer k-mesh moved such values by under 0.01 eV on average (under 1%), and by 0.17 eV at most.", "Energies are electronic ones, extrapolated to no smearing, with no zero-point, thermal or entropy terms and no spin–orbit coupling. They hold for this slab and coverage, and the slab's size wasn't varied for this case."], "values": [{"quantity": "adsorption energy", "definition": "The energy with the molecule in the lowest place that was found, less that of the surface and the molecule apart, so it's negative where it binds. No path from the gas was calculated. Forms in which it takes a covering atom from the surface, which can lie lower, were passed over.", "eV": {"r²SCAN+rVV10": -2.51, "HSE06-D3(BJ)": -2.49, "rev-vdW-DF2": -2.08, "RPBE": -1.61, "ωB97M-V": -2.16}, "agreement": "The slab's 4 methods with dispersion agree on the sign, and span 0.43 eV, or 17% of r²SCAN+rVV10's value. RPBE, without dispersion, has the same sign as r²SCAN+rVV10."}], "states": {"about": "All of these are r²SCAN+rVV10's, unless a key names another method. An atom's number is its place in the cell, and a bonded neighbour is any atom within about 1.3 times the sum of the covalent radii, which at a saddle can be a mere contact. A slab's gap and edges are those of the whole thin slab at its k-points, surface states and underside included, so they aren't the material's own. Those points omit Γ, so they can overstate even the slab's gap, and serve only to compare states. Where a molecule has no bound empty level, its LUMO is a state of its box. The dipole is the whole cell's, and is positive where its positive end is on top.", "each": [{"state": "the surface", "formula": "Ga₄₈B₃N₄₈H₁₈F₉", "forms_relaxed_by_dft": 1, "gap_eV": {"r²SCAN+rVV10": 3.24, "HSE06-D3(BJ)": 4.14}, "band_edges_from_the_vacuum_eV": {"r²SCAN+rVV10": {"highest_filled": -7.14, "lowest_empty": -3.9}, "HSE06-D3(BJ)": {"highest_filled": -7.66, "lowest_empty": -3.53}}, "dipole_e_Å": 0.64}, {"state": "GaH in the gas", "formula": "GaH", "bonded_neighbours_Å": {"Ga1": "H2 1.67", "H2": "Ga1 1.67"}, "bader_charges_e": {"Ga1": 0.51, "H2": -0.51}, "homo_lumo_gap_eV": {"r²SCAN+rVV10": 3.02, "HSE06-D3(BJ)": 3.52}}, {"state": "GaH on the surface", "formula": "Ga₄₉B₃N₄₈H₁₉F₉", "forms_relaxed_by_dft": 4, "bonded_neighbours_Å": {"Ga127": "H128 1.55, H121 1.89, H125 1.90, Ga10 2.45", "H128": "Ga127 1.55"}, "bader_charges_e": {"Ga127": 0.72, "H128": -0.32}, "gap_eV": {"r²SCAN+rVV10": 3.07, "HSE06-D3(BJ)": 3.79}, "band_edges_from_the_vacuum_eV": {"r²SCAN+rVV10": {"highest_filled": -6.66, "lowest_empty": -3.59}, "HSE06-D3(BJ)": {"highest_filled": -7.0, "lowest_empty": -3.21}}, "dipole_e_Å": 0.83, "positions_Å": "Ga10 3.68 6.33 16.45; H121 6.04 4.83 17.98; H125 3.80 3.54 17.98; Ga127 4.29 5.28 18.57; H128 4.47 4.96 20.08"}]}, "run_times": ["relaxations with the learned potential PET-MAD and D3(BJ) (128 atoms): 82 s on 8 vCPUs (AMD EPYC).", "r²SCAN+rVV10 relaxation in our DFT code, with the learned potential PET-MAD choosing the steps, 5 runs (126 to 128 atoms): 73 to 547 s each on 16 vCPUs (AMD EPYC, Intel Xeon).", "r²SCAN+rVV10 single point in our DFT code, with a search for lower electronic states, 5 runs (126 to 128 atoms): 168 to 238 s each on 16 vCPUs (AMD EPYC, AMD EPYC 9R45, Intel Xeon).", "rev-vdW-DF2 single point in our DFT code, with a search for lower electronic states, 2 runs (126 to 128 atoms): 119 to 381 s each on 16 vCPUs (AMD EPYC, Intel Xeon).", "RPBE single point in our DFT code, with a search for lower electronic states, 2 runs (126 to 128 atoms): 120 to 125 s each on 16 vCPUs (Intel Xeon).", "HSE06-D3(BJ) single point in our DFT code, with a search for lower electronic states (126 atoms): 26 s on one H200.", "ωB97M-V single point in our DFT code, with a search for lower electronic states (126 atoms): 62 s on one H200.", "r²SCAN+rVV10 relaxation of a molecule in our DFT code, with the learned potential PET-MAD choosing the steps (2 atoms): 35 s on 8 vCPUs (AMD EPYC).", "r²SCAN+rVV10 single point of a molecule in our DFT code, with a search for lower electronic states (2 atoms): 52 s on 8 vCPUs (AMD EPYC).", "rev-vdW-DF2 single point of a molecule in our DFT code, with a search for lower electronic states (2 atoms): 16 s on 8 vCPUs (AMD EPYC).", "RPBE single point of a molecule in our DFT code, with a search for lower electronic states (2 atoms): 9 s on 8 vCPUs (AMD EPYC).", "HSE06-D3(BJ) single point of a molecule in our DFT code, with a search for lower electronic states (2 atoms): 16 s on 8 vCPUs (AMD EPYC).", "ωB97M-V single point of a molecule in our DFT code, with a search for lower electronic states (2 atoms): 58 s on 8 vCPUs (AMD EPYC).", "HSE06-D3(BJ) single point in our DFT code, with a search for lower electronic states (128 atoms): 1,333 s on 16 vCPUs (AMD EPYC).", "a run of our DFT code that needed more memory (128 atoms): 2,901 s on 16 vCPUs (Intel Xeon).", "ωB97M-V single point in our DFT code, with a search for lower electronic states (128 atoms): 3,422 s on 32 vCPUs (AMD EPYC 9755)."]}